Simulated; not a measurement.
{"step": "SiCl2* → SiCl* + Cl*", "covered_by": "CO*, 8 in the cell, or 7.9 a nm²", "face": "Rh(111)", "about": "Part of a network of reactions for the thermal atomic layer deposition of Rh on itself. The slab was cut from the crystal at rev-vdW-DF2's lattice (a = 3.811 Å), and is 6.6 Å thick, with its lowest 50% of atoms held. In rev-vdW-DF2's tests of this slab with Cl, CO and an adatom, a finer k-mesh than the energies' moved an energy of adsorption by up to 0.01 eV (0.6%), a wider cell (where the site was the same) by 0.04 eV (2.1%), and more held layers by 0.06 eV (3.0%), where the percentages are of those energies' mean size. The clean slab has no moment in rev-vdW-DF2, but r²SCAN+rVV10 has a magnetic state that is 3 meV an atom lower, which isn't used.", "method": "Plane-wave PAW DFT in our DFT code. rev-vdW-DF2 made the structures and vibrations, from starts that learned potentials proposed, and r²SCAN+rVV10, optB88-vdW and RPBE are single points on those structures. optB88-vdW is close kin to rev-vdW-DF2, so their agreement shows little. RPBE has no dispersion, so it binds large fragments too weakly, to the slab and to each other. A star marks what is adsorbed. Energies are electronic, with no zero-point energy unless they say so. PET-MAD ran with D3 dispersion. The slab is Rh64, with its lowest 32 atoms held, in a cell of 1.01 nm² by 22.5 Å, with a dipole correction. Its k-mesh is 2×2 shifted for structures and 3×3 shifted for energies, which are extrapolated from a Gaussian smearing of 0.2 eV. Each energy had a search for lower electronic states. rev-vdW-DF2's also tested for a magnet, and the other methods have spin only where it found one. In a bond or a structure the slab's atoms are marked (s) and the layer's (l), and z is from the slab's highest atom under the layer alone. Atoms count as bonded within 1.22 times the sum of their covalent radii plus 0.1 Å, and hollows of different stacking aren't told apart. Wavenumbers are with the slab held still, so by the reduced mass the stretch of a bond to one of its atoms is too low, by up to about half where that atom is much the lighter. The layer is held still too, so the stretch of a heavy atom's bond to one of its light atoms can be several times too low. The layer's copies are spectators, and whatever the equation names is added to them. Every structure has that same count, which stay whole on the slab but are arranged anew, and its energy is taken against the layer alone, as its own search arranged it, which needn't be the lowest way. What is added can squeeze the spectators into the rest of a small cell, which can cost more than on a wide face at this coverage. Only a metal atom that is added, bare or in a complex, may bond to spectators, and not if one of its ligands is their like. Any other bond to one counts as another species, and so as another step. Whether such a layer would form, or last at a process's temperature, isn't tested here. Each reactant and product is at its lowest found, in a cell of its own with the whole layer.", "the_layer_alone_in_rev-vdW-DF2": {"copies_by_their_bonds": {"C to 3 Rh": 8}}, "search": "The learned potential PET-MAD began 18 scans and 40 guesses with the bonds half made, tried tops in 64 further arrangements of the spectators, and refined the lowest. DFT tried 3 of its lowest paths, and a lower one may exist. Moves between sites, of the spectators too, are taken to be faster than the step.", "known_errors": ["Against 15 barriers of small molecules on Ru, Rh, Ir and NiAl, derived from measurements (three are those of functionals that match molecular beams, one of them RPBE), the mean absolute error was 0.41 eV (46% of the mean size) in rev-vdW-DF2, 0.50 (55%) in r²SCAN+rVV10, 0.35 (39%) in optB88-vdW and 0.16 (18%) in RPBE. On average rev-vdW-DF2 put the 7 from the gas 0.56 eV (77%) too low, the 5 splittings on the surface 0.29 eV (31%) too low and the 3 recombinations 0.28 eV (22%) too high. In rev-vdW-DF2, 29 differences between them of over 0.2 eV (0.87 on average) were 58% off, and 86% had the right sign. So rev-vdW-DF2 missed our pass mark (0.2 eV and 25%, with differences under 50% off and 85% right in sign). RPBE met it. Trends between faces are barely tested. No measured case had a halogen, a precursor or a large ligand, or was on Mo or a silicide.", "That check is of clean faces. Among spectators only two values were checked, water's binding among O on Ru and CO's barrier to burning among O on Rh (with 0.44 of a layer, against the measured 0.5), and the mean absolute error was 0.18 eV (20% of the mean size) in rev-vdW-DF2, 0.33 (37%) in r²SCAN+rVV10, 0.18 (21%) in optB88-vdW and 0.27 (30%) in RPBE. These are too few for a pass.", "A lower arrangement may exist. A fragment that is no step's reactant has seldom had such a start.", "Of 161 random states and tops on covered faces, a search twice as long from another seed found one lower by over 0.1 eV for 29 (18%), by 1.12 eV at most, and only a higher one for 25. It found one for 1 of the 2 that had none.", "In 14 random cases with no spin in the narrower cells, VASP's r²SCAN+rVV10 gave the saddles' heights over their two ends within 0.008 eV of this program's on average (1.0% of their mean size), and 0.04 eV at worst."], "outcome": "The top is a saddle that was converged on DFT's forces, with a negative curvature along its mode. DFT relaxations from its two sides gave the structures before and after it. Those could stop at 0.05 eV/Å, so either may be a shelf and no true minimum.", "top_above_the_reactants_eV": {"covered": {"rev-vdW-DF2": 0.43, "r²SCAN+rVV10": 0.44, "optB88-vdW": 0.48, "RPBE": 0.53, "range": "0.10 eV, 21% of their mean size (0.05 eV without RPBE)"}, "clean": {"rev-vdW-DF2": 0.11, "r²SCAN+rVV10": 0.14, "optB88-vdW": 0.11, "RPBE": 0.15}}, "top_above_the_free_molecule_eV": {"covered": {"rev-vdW-DF2": -2.44, "r²SCAN+rVV10": -3.1, "optB88-vdW": -2.42, "RPBE": -0.89, "range": "2.21 eV, 100% of their mean size (0.68 eV without RPBE)", "signs": "agree"}, "clean": {"rev-vdW-DF2": -3.3, "r²SCAN+rVV10": -3.87, "optB88-vdW": -3.23, "RPBE": -2.37}}, "top_above_the_products_eV": {"covered": {"rev-vdW-DF2": 0.43, "r²SCAN+rVV10": 0.63, "optB88-vdW": 0.52, "RPBE": 0.57, "range": "0.20 eV, 37% of their mean size (0.20 eV without RPBE)"}, "clean": {"rev-vdW-DF2": 0.7, "r²SCAN+rVV10": 0.83, "optB88-vdW": 0.63, "RPBE": 0.59}}, "reaction_energy_eV": {"covered": {"rev-vdW-DF2": 0.0, "r²SCAN+rVV10": -0.19, "optB88-vdW": -0.04, "RPBE": -0.04, "range": "0.19 eV, of values near zero (0.19 eV without RPBE)", "signs": "too near zero to tell"}, "clean": {"rev-vdW-DF2": -0.59, "r²SCAN+rVV10": -0.7, "optB88-vdW": -0.52, "RPBE": -0.44}}, "rise_of_the_top_from_the_clean_face_eV": {"rev-vdW-DF2": 0.86, "r²SCAN+rVV10": 0.77, "optB88-vdW": 0.81, "RPBE": 1.48, "range": "0.71 eV, 72% of their mean size (0.09 eV without RPBE)", "signs": "agree"}, "rates": {"about": "By transition-state theory, at kT/h over the highest in free energy of the top and the two sides, with no tunnelling, diffusion or count of equivalent paths. Where two fragments meet, a constant is per site, and is to be multiplied by both coverages. The adsorbate's atoms vibrate harmonically on a rigid slab, with imaginary modes and those under 50 cm⁻¹ raised to that, which understates the entropy of what is loosely bound. They leave out the layer's own vibrations and the entropy of its arrangements.", "°C": [200, 300, 400], "forward": {"rev-vdW-DF2_zero_point_change_to_the_top_eV": -0.02, "rev-vdW-DF2_prefactor_over_the_top_at_300_°C_per_s": "4.8e+12", "log10_rate_constant_per_s": {"rev-vdW-DF2": [8.3, 9.1, 9.7], "r²SCAN+rVV10": [8.2, 9.0, 9.5], "optB88-vdW": [7.7, 8.6, 9.2], "RPBE": [7.2, 8.2, 8.9], "range": [1.1, 0.9, 0.8], "range_without_RPBE": [0.6, 0.5, 0.5]}}, "backward": {"rev-vdW-DF2_zero_point_change_to_the_top_eV": -0.01, "rev-vdW-DF2_prefactor_over_the_top_at_300_°C_per_s": "4.9e+12", "log10_rate_constant_per_s": {"rev-vdW-DF2": [8.2, 9.0, 9.6], "r²SCAN+rVV10": [6.1, 7.3, 8.1], "optB88-vdW": [7.3, 8.2, 8.9], "RPBE": [6.8, 7.8, 8.6], "range": [2.1, 1.7, 1.5], "range_without_RPBE": [2.1, 1.7, 1.5]}}, "from_the_gas": {"about": "Of an ideal gas that is trapped at every collision, and then either leaves or takes this step, on 15 sites a nm². It assumes a free way to where the path begins, which may be a ready hole in the layer, so the real chance may be orders of magnitude lower.", "collisions_per_site_and_s_at_10_Pa": [8100.0, 7400.0, 6800.0], "log10_chance_per_collision_if_the_way_in_is_free": {"rev-vdW-DF2": [0.0, 0.0, 0.0], "r²SCAN+rVV10": [0.0, 0.0, 0.0], "optB88-vdW": [0.0, 0.0, 0.0], "RPBE": [0.0, 0.0, 0.0], "range": [0.0, 0.0, 0.0], "range_without_RPBE": [0.0, 0.0, 0.0]}}}, "in_rev-vdW-DF2": {"apart": {"SiCl2*": "Cl to 1 Rh; Si to 3 Rh", "Cl*": "Cl to 3 Rh", "SiCl*": "Si to 3 Rh"}, "along_the_path": {"before": {"eV_against_the_top_on_the_structures_mesh": -0.29, "parting_Si2–Cl3_Å": 2.15, "bonded": "Si to 3 Rh; Cl to 1 Rh"}, "top": {"eV_against_the_top_on_the_structures_mesh": 0.0, "parting_Si2–Cl3_Å": 2.71, "bonded": "Si to 3 Rh; Cl to 1 Rh"}, "after": {"eV_against_the_top_on_the_structures_mesh": -0.13, "parting_Si2–Cl3_Å": 3.28, "bonded": "Si to 3 Rh; Cl to 2 Rh"}}, "at_the_top": {"bonds_to_the_slab_Å": {"Si2–Rh(s)": [2.27, 2.31, 2.46], "Cl3–Rh(s)": [2.36]}, "own_bonds_Å": {"Cl1–Si2": 2.01, "Si2–Cl3": 2.71}, "bader_charge_e": 0.57, "bader_charges_e": {"Cl1": -0.65, "Si2": 1.6, "Cl3": -0.38}, "work_function_eV": {"the_layer_alone": 7.17, "with_it": 6.67}, "wavenumbers_cm-1": "102i 78 85 103 147 226 257 265 627", "to_the_nearest_spectators_Å": ["Si2–C(l) 3.03", "Si2–C(l) 3.20", "Si2–C(l) 3.35"], "structure_Å": "Cl1 0.00 0.00 3.68; Si2 -0.01 0.31 1.69; Cl3 0.56 2.93 2.12; Rh(s) 1.23 0.78 -0.16; Rh(s) -0.13 -1.54 0.07; Rh(s) -1.51 0.81 0.00; Rh(s) -0.11 3.12 -0.13; C(l) -2.72 1.66 1.42; C(l) 0.24 -2.88 1.52; C(l) 3.23 -0.50 1.49"}}, "doubts": ["The barrier to getting through the layer from the gas has no estimate here, and may be what limits this step."], "run_times": ["a search for a fragment's layers with the learned potential PET-MAD (104 atoms): 1,546 s on 16 vCPUs (AMD EPYC).", "anneals by molecular dynamics, and relaxations with a learned potential, and not DFT (80 atoms): 103 s on one shared H100.", "relaxations with a learned potential, and not DFT (80 atoms): 1 s on one shared H100.", "rev-vdW-DF2 relaxation of a slab in our DFT code, 4 runs (80 atoms): 43 to 122 s each on 16 vCPUs (AMD EPYC).", "rev-vdW-DF2 single point on a slab in our DFT code, with a search for lower electronic states, 4 runs (80 to 83 atoms): 22 to 773 s each on 16 vCPUs (AMD EPYC, Intel Xeon).", "a search for a fragment's poses with the learned potential PET-MAD (67 atoms): 305 s on 16 vCPUs (AMD EPYC).", "a search for a step's saddles with the learned potential PET-MAD, 2 runs (67 to 83 atoms): 350 to 2,434 s each on 16 vCPUs (AMD EPYC, Intel Xeon).", "a search for a fragment's poses among spectators with the learned potential PET-MAD (83 atoms): 250 s on 16 vCPUs (AMD EPYC).", "rev-vdW-DF2 search for a saddle and its ends in our DFT code, with the learned potential PET-MAD choosing the steps (83 atoms): 676 s on 16 vCPUs (AMD EPYC).", "r²SCAN+rVV10 single point on a slab in our DFT code, with a search for lower electronic states, 2 runs (80 to 83 atoms): 148 to 198 s each on 16 vCPUs (AMD EPYC).", "optB88-vdW single point on a slab in our DFT code, with a search for lower electronic states, 2 runs (80 to 83 atoms): 42 to 72 s each on 16 vCPUs (AMD EPYC, Intel Xeon).", "RPBE single point on a slab in our DFT code, with a search for lower electronic states, 2 runs (80 to 83 atoms): 61 to 82 s each on 16 vCPUs (AMD EPYC, Intel Xeon).", "rev-vdW-DF2 force constants of an adsorbate by finite differences in our DFT code (83 atoms): 759 s on 16 vCPUs (Intel Xeon)."]}